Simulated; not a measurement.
{"formula": "AlTiN2", "space_group": "P4/mmm", "property": "dilute substitutional solute", "of": {"solute": "Cu"}, "method": {"name": "r²SCAN supercell, relaxed in a fixed cell and corrected for its strain", "program": "dft", "known_error": "In pure non-magnetic metals, plain r²SCAN missed 22 measured heats of solution by 0.13 eV on average and up to 0.5, 32 changes of volume by 0.6 Å³ and up to 3.8, with transition metals' the worst, and 18 bindings with a vacancy by 0.07 eV and up to 0.2, and all three heats at saturation were 0.3 to 0.7 eV too high; no compound was checked."}, "notes": ["One atom of Cu took the place of one of Al or Ti or N in a supercell of 72 atoms that repeats every 9.3 Å, and the atoms were relaxed in the fixed cell. Each of four unlike sites was calculated.", "No site between the atoms was calculated. Each relaxation kept its starting symmetry, so a lower form with less would have been missed. Zero-point motion and the entropy of vibrations are left out.", "An element's sites are numbered in the order in which the structure lists them."], "caution": "The crystal's structure or ground state is in some doubt; see the notes after the results.", "structure": {"cell": {"a": 2.927, "c": 4.204}, "sites": [["Al", "1a", 0, 0, 0], ["Ti", "1d", 0.5, 0.5, 0.5], ["N", "1b", 0, 0, 0.5], ["N", "1c", 0.5, 0.5, 0]], "relaxed_in": "r²SCAN", "starting_structure": "an ordered model of a disordered alloy, made by putting other elements into a structure from the Materials Project or the Crystallography Open Database and relaxing it with the learned potential PET-OMat"}, "values": {"replaces": "Al", "heat_of_solution_from_its_element_eV": -0.7, "chemical_potential_of_the_replaced_atom_for_that_heat_from_its_element_eV": -2.23, "heat_of_solution_at_saturation_eV": -0.7, "change_of_volume_Å3_per_solute_atom": 2.4}, "ground_state": {"method": "r²SCAN", "program": "dft", "energy_above_hull_meV_per_atom": 267, "magnetic_order": "none"}, "notes_on_the_results": {"notes": ["Its heat of solution on Al is −0.70 eV, counted from fcc Cu (space group Fm-3m), so dissolving it gives off heat. That is for the growth of the host that favours the solute most, with a chemical potential, counted from the element at 0 K, of −2.23 eV for Al, in equilibrium with N₂ gas at 1000 K and 1 bar and solid TiN from the Materials Project. It would be 1.12 eV on Ti, 4.42 eV on N1 and 4.91 eV on N2, in the growth that favours each. So those differences aren't site preferences. In a growth in which the host is poorest in Al, the Cu prefers the site of Al to that of Ti by 1.82 eV. In a growth in which the host is poorest in Ti, the Cu prefers the site of Al to that of Ti by 1.82 eV. In a growth in which the host is poorest in N, the Cu prefers the site of Al to that of Ti by 1.82 eV. None of the compounds of Cu that were calculated would form first in that growth, so the heat at saturation is the same. With little or no cost even then, it may dissolve far beyond the dilute limit, or form a compound that isn't listed. The host lies 267 meV per atom above its competing phases, which set the chemical potentials. Its own atoms' are on average that much higher, and one element's may be several times that, which would shift the heats.", "Relaxing moves the nearest atoms: 6 N by 0.15 Å outwards on average. By the cell's stress and the host's bulk modulus, each atom of Cu would swell the crystal by 2.4 Å³, or 27% of a mean atom's volume. The Cu has next to no moment.", "The remaining notes are on the crystal's structure and ground state.", "Another structure of this formula, one from the Materials Project in space group R-3m, lies 50 meV per atom below the crystal."]}, "run_times": {"this_property": ["Choice of a supercell: 2 s on 16 vCPUs (AMD EPYC).", "r²SCAN single point, 11 runs: from 11 s (4 atoms, 4,536 k-points) to 3.6 min (72 atoms, 252 k-points) on 16 vCPUs (AMD EPYC), summing to 14 min.", "r²SCAN relaxation in a fixed cell, 8 runs (72 atoms, 3×3×3 k-mesh): from 30 s (4 steps) to 44 s (6 steps) on 16 vCPUs (AMD EPYC), summing to 4.9 min.", "Together these used 5.1 vCPU-hours.", "Its runs, timed or not, include those on the perfect crystal, but not any shared ones behind its elements' energies and its competing phases."]}}